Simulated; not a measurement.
{"formula": "CePd2Al3", "space_group": "P6/mmm", "property": "altermagnetism and spin splitting", "method": {"name": "r²SCAN", "program": "dft", "known_error": "Its classing of a given order agreed with a second analysis for all 137 antiferromagnets in our tests, so it is as sure as the calculated order and structure."}, "notes": ["The remaining notes are on the crystal's structure and ground state.", "r²SCAN leaves the 4f electron of trivalent Ce at the Fermi level, which can make an insulator a metal. A partly filled 4f shell has several states in r²SCAN, and a calculation can end in one that is up to 0.1 eV per atom above the lowest.", "r²SCAN can give a metal moments that are too large, or that the real one lacks, and can choose the wrong order."], "caution": "The crystal's structure or ground state is in some doubt; see the notes after the results.", "values": {"is_altermagnet": false, "largest_spin_moment_within_a_sphere_μB": 0.86}, "measured": ["Measured: ordered moment 0.47 μB (polycrystal, for Ce, neutron powder diffraction).", "Measured: ordered moment 0.47 μB (for Ce, at a low temperature, by neutron diffraction, on an annealed polycrystal)."], "structure": {"cell": {"a": 5.443, "c": 4.237}, "sites": [["Ce", "1a", 0, 0, 0], ["Pd", "2c", "1/3", "2/3", 0], ["Al", "3g", 0.5, 0, 0.5]], "relaxed_in": "r²SCAN", "starting_structure": "a measured one from the Crystallography Open Database"}, "ground_state": {"method": "r²SCAN", "program": "dft", "energy_above_hull_meV_per_atom": 0, "magnetic_order": "antiferromagnetic"}, "notes_on_the_results": {"notes": ["In the calculated order, spins are opposed in all of the Ce–Ce pairs at 4.24 Å and in 2/3 at 5.44 Å. The real crystal's pattern can be another.", "It isn't an altermagnet, since a translation takes one spin's atoms to the other's, which makes the two spins' bands the same at every k-point. None of the orders that were searched is one.", "The remaining notes are on the crystal's structure and ground state.", "One compound that might be among its lowest competing phases, CePdAl (from the Materials Project, space group Pmmn, with 42 atoms in its primitive cell), went uncalculated, so the energy above the hull may be too low."]}}